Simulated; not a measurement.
{"formula": "AgAl4Se7", "space_group": "Pmn2_1", "property": "orbital make-up of the electronic states", "method": {"name": "r²SCAN+rVV10, with Löwdin's projections of the states", "program": "our DFT code", "known_error": "In our tests on 61 crystals, our DFT code and VASP agreed within 0.05 eV on a centre and 1 point on a share nine times in ten, but another choice of orbitals often changes a share by 10 to 60% of itself, and typically moves a centre by 0.1 eV, or by 0.3 for an early metal's d and 0.7 for a metal's p."}, "notes": ["Our DFT code projects the states on free atoms' orbitals, made orthogonal by Löwdin's method, and our own script averages over energy, so counts and shares are approximate.", "A shell's centre is the mean energy of the middle 80% of its filled states, over all its element's atoms, and its marks are the means around their 10% and 90% points. Its count includes its share of the bonds, so a formally empty shell has one too.", "Energies are from the valence-band top, and states are counted down to −12 eV, or −17 for Al 3p and Se 4p. A shell may have gaps between its marks, so its centre is a mean and needn't be a level. Weight in a distant band can pull a mark far out, and the centre too.", "The shares of the highest filled and the lowest empty state are means over any states that are degenerate with them. Those within 0.3 eV can differ, since a flatter band nearby can outweigh that state.", "The rest of the states lies in shells that aren't named, such as most elements' outer s, or in no orbital, as between the atoms. Most metals' empty p shells aren't projected on, so their neighbours' counts and shares take in part of that weight.", "These states are calculated without spin–orbit coupling, which would split Se 4p.", "The remaining notes are on the crystal's structure and ground state.", "r²SCAN+rVV10 can choose the wrong magnetic order, or give one to a crystal that really has none."], "caution": "The crystal's structure or ground state is in some doubt; see the notes after the results.", "values": {"filled_shells": {"Ag 4d": {"electrons_per_atom": 9.8, "centre_eV": -3.0, "lower_mark_eV": -4.0, "upper_mark_eV": -1.3}, "Al 3p": {"electrons_per_atom": 1.7, "centre_eV": null, "lower_mark_eV": null, "upper_mark_eV": -1.5}, "Se 4p": {"electrons_per_atom": 4.6, "centre_eV": -2.35, "lower_mark_eV": -5.0, "upper_mark_eV": -0.5}}, "shares_within_0.3_eV_of_the_valence_band_top_percent": {"Se 4p": 86, "Ag 4d": 8, "Al 3p": 2, "the rest": 4}, "shares_within_0.3_eV_of_the_conduction_band_bottom_percent": {"Se 4p": 89, "Ag 4d": 4, "Al 3p": 3, "the rest": 5}, "shares_of_the_highest_filled_state_percent": {"Se 4p": 85, "Ag 4d": 11, "the rest": 4}, "shares_of_the_lowest_empty_state_percent": {"Se 4p": 88, "Al 3p": 4, "Ag 4d": 3, "the rest": 4}, "other_spins_edge_below_the_valence_band_top_eV": 0.02, "other_spins_edge_above_the_conduction_band_bottom_eV": 2.78, "top_and_bottom_have_opposite_spins": true}, "structure": {"cell": {"a": 14.908, "b": 6.892, "c": 6.449}, "sites": [["Ag", "2a", 0, 0.1673, 0], ["Al", "4b", 0.1274, 0.6727, 0.0737], ["Al", "4b", 0.2406, 0.8264, 0.5575], ["Se", "2a", 0, 0.8084, 0.9082], ["Se", "4b", 0.1102, 0.663, 0.4387], ["Se", "4b", 0.1414, 0.3606, 0.9141], ["Se", "4b", 0.2414, 0.1582, 0.4339]], "relaxed_in": "r²SCAN+rVV10", "starting_structure": "a calculated one from the Alexandria database"}, "ground_state": {"method": "r²SCAN+rVV10", "program": "our DFT code", "energy_above_hull_meV_per_atom": 120, "magnetic_order": "ferromagnetic", "kind_of_order_is_decided_in_this_method": false}, "notes_on_the_results": {"notes": ["Part of Al 3p lies far down, among the s bands, which pull its lower mark down to −12.9 eV, and can pull its centre too, which comes out at −5.70 eV, so neither is given as a value.", "The remaining notes are on the crystal's structure and ground state.", "The magnetic order is undecided, since the lowest states are too close to rank with confidence. DFT often gives a metal weak moments that the real one lacks, so this one's may not be real.", "In r²SCAN+rVV10, a gap as narrow as this crystal's is often half the real one, or less."]}, "run_times": {"this_property": ["Our DFT code, r²SCAN+rVV10 single point with density of states (24 atoms, 90 k-points, 288-point k-mesh for the density of states, spin-polarised): 11 min on 16 vCPUs (Intel Xeon)."]}}